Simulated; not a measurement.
{"property": "binding energies and charge levels of a defect pair", "host": "bixbyite In₂O₃", "formula": "In2O3", "space_group": "Ia-3", "defect": "Hf on a site of In next to Sn on a site of In", "symbol": "Hf_In–Sn_In", "method": "The defects' values and the gaps are calculated by DFT, and not measured. The main ones are the hybrid HSE06's, with PBE0's and r²SCAN's beside them where those were obtained. The program is the DFT code, a plane-wave PAW code, at 420 eV, with one mean-value k-point in each supercell. In every functional the cell is held at r²SCAN's lattice, and the host's sites and the distances between them are r²SCAN's. At each charge r²SCAN relaxed many starts in the small cell (sites, bonds made or broken, spins and random moves), and the best of those in the main cell. HSE06 then relaxed the best few at the charges that might be stable, with further starts where a carrier might settle on one atom. PBE0, whose gap is wider, relaxed HSE06's lowest states again. Charged cells have Kumagai and Oba's correction (Phys. Rev. B 89, 195205), by our own code, with the static permittivity. Band edges are the perfect crystal's in the same functional, a hybrid's from a coarse mesh plus r²SCAN's change to a fine one, and they aren't shifted to the measured gap. As a check of the size, r²SCAN's lowest structures were relaxed again in the large cell. There is no spin–orbit coupling, dispersion term or vibrational energy. Each run's spin is collinear and fixed. Open shells with no net spin were tried only on dangling bonds in a covalent crystal, or where some moments had turned over by themselves. Holes on separate anions were mostly tried only with parallel spins, so their net spin is undecided.", "known_error": "Against 60 measured levels of pairs, most of them in Si and none a deep one in an oxide, this method's HSE06 missed by 0.09 eV on average and by at most 0.42, so close levels or spins may be in the wrong order, and 14 of the 60 came out metastable or at or beyond a band's edge. Against 18 measured binding energies HSE06 missed by 0.21 eV on average and by at most 0.74, nearly always binding too strongly. Other functionals' values weren't checked against measurements. Levels in wide-gap oxides and nitrides are probably less sure, since they move with the share of exact exchange. The large cell moved about 95% of r²SCAN's levels and bindings by 0.09 eV or less, though it tends to move a layered host's further. Searching 61 defects again, with three times the random moves, found a lower state in HSE06 for 5 of them, by 0.2 to 0.5 eV, and at 7 of 183 stable charges.", "definitions": "The two parts are nearest neighbours of their kinds of site, and an interstitial lies beside its partner or on an atom beside it. A binding energy is the separate parts' energy less the pair's, so it's positive where they attract. At a fixed charge the parts share it in the cheapest way that their counted states allow, which may leave a hole (h⁺) or an electron (e⁻) to the crystal. At a given Fermi level each has its own stable charge, and electrons come and go at that level. A neutral defect is the lowest of its neutral state and its charged ones with their carriers given to the crystal, at the band's edge or self-trapped. Each charge has the lowest sites, shape and spin that were found for it, so a level may join states on unlike sites. Levels are thermodynamic. Stable charges, structures and unlabelled values are HSE06's. A level at or just beyond an edge is of a localised state, and may lie inside the real gap, above all where HSE06's is too narrow. Another functional's values are for the same charges, from its own valence band, and may lie outside its own gap. They're left out where no such state was obtained in it, or its lowest isn't counted. A state isn't counted if a carrier has over 30% of its weight spread on the far half of the atoms, so shallow, hydrogen-like levels are missing, and such a donor or acceptor shows as charged across the gap. Nor is one in which the host breaks down at an extreme charge, by joining its anions with more holes than the parts bring or by further atoms leaving their sites, though most that have a milder charge's shape do count, as do most pairs with v_O at +2. Such states weren't searched in full. A state's energy is its cell's less the perfect cell's, with its electrons exchanged at the valence band's top and no reservoir for its atoms. Its nearest atoms are in Å from its middle. An atom's moment is the spin in its share of the cell, which can be a neighbour's dangling bond's. A small v is a vacancy.", "band_gap_eV": {"HSE06": 2.6, "PBE0": 3.3, "r2SCAN": 1.66}, "binding_energies": {"at_fixed_charge": [{"reaction": "Hf_In(+1) + Sn_In(+1) → Hf_In–Sn_In(+2)", "binding_eV": {"HSE06": -0.32, "PBE0": -0.32, "r2SCAN": -0.33, "r2SCAN_in_the_large_cell": -0.32}}], "by_fermi_level_in_HSE06": [{"fermi_level": "the host's own trapped hole's", "reaction": "Hf_In(+1) + Sn_In(+1) → Hf_In–Sn_In(+2)", "binding_eV": {"HSE06": -0.32}}, {"fermi_level": "mid-gap", "reaction": "Hf_In(+1) + Sn_In(+1) → Hf_In–Sn_In(+2)", "binding_eV": {"HSE06": -0.32}}, {"fermi_level": "the conduction band's bottom", "reaction": "Hf_In(+1) + Sn_In(+1) → Hf_In–Sn_In(+2)", "binding_eV": {"HSE06": -0.32}}], "between_neutral_defects_in_HSE06": {"binding_eV": {"HSE06": -0.32}, "with_their_carriers_in_the_crystal": ["Hf_In–Sn_In(+2)", "Hf_In(+1)", "Sn_In(+1)"]}}, "stable_charges_in_HSE06": [2], "charge_transition_levels": [], "parts_alone": {"Hf_In": {"stable_charges_in_HSE06": [1], "charge_transition_levels": []}, "Sn_In": {"stable_charges_in_HSE06": [1], "charge_transition_levels": []}}, "states": [{"method": "HSE06", "charge": 2, "stable_for_fermi_levels_eV": [0.0, 2.6], "net_spin_μB": 0, "structure": "One Hf lies on a 6-fold site of In, with 6 O at 2.06 to 2.17 Å. One Sn lies on a 6-fold site of In, with 6 O at 2.08 to 2.11 Å. Those two atoms are 3.86 Å apart.", "energy_eV": {"HSE06": -10557.156}, "of_which_Kumagai_Oba_correction_eV": 0.736, "nearest_atoms": ["Hf -1.45 0.01 -1.27", "Sn 1.45 -0.01 1.27", "O 0.07 0.89 -2.34", "O 2.75 0.88 2.63", "O 2.79 -1.33 0.38", "O 2.34 1.35 -0.03", "O 0.55 -1.38 2.56", "O -2.13 -1.29 -2.76", "O 0.08 1.29 2.16", "O -2.14 1.27 0.24", "O 0.10 -0.84 -0.12", "O -2.62 1.38 -2.42", "O -2.59 -1.41 -0.10"], "next_state_found": {"method": "HSE06", "higher_by_eV": {"HSE06": 0.07}, "net_spin_μB": 0, "structure": "One Sn lies on a 6-fold site of In, with 6 O at 2.05 to 2.14 Å. One Hf lies on a 6-fold site of In, with 6 O at 2.06 to 2.17 Å. Those two atoms are 3.88 Å apart."}}], "search": {"charges_tried": [0, 1, 2], "r2SCAN_relaxations_in_the_small_cell": 120, "r2SCAN_relaxations_in_the_main_cell": 7, "HSE06_relaxations": 3}, "host_crystal": {"lattice": "relaxed in r²SCAN", "primitive_cell_Å": ["5.0785 5.0785 5.0785", "5.0785 -5.0785 -5.0785", "-5.0785 5.0785 -5.0785"], "atoms_Å": ["In 0.0000 0.0000 0.0000", "In 0.0000 5.0785 0.0000", "In 0.0000 0.0000 -5.0785", "In 5.0785 0.0000 0.0000", "In -2.1945 5.0785 -2.5393", "In 7.2731 0.0000 -2.5393", "In 2.1945 0.0000 -2.5393", "In 2.8840 5.0785 -2.5393", "In 2.5393 2.8840 0.0000", "In 2.5393 2.1945 -5.0785", "In 7.6178 2.1945 0.0000", "In -2.5393 2.8840 -5.0785", "In 0.0000 2.5393 -7.2731", "In 5.0785 2.5393 2.1945", "In 5.0785 2.5393 -2.8840", "In 0.0000 2.5393 -2.1945", "O 0.9685 1.4232 -3.7361", "O 4.1100 3.6553 -1.3424", "O -0.9685 3.6553 -3.7361", "O 6.0471 1.4232 -1.3424", "O 0.9685 8.7339 -1.3424", "O 4.1100 -3.6553 -3.7361", "O -0.9685 6.5017 -1.3424", "O 6.0471 -1.4232 -3.7361", "O 1.3424 6.0471 -3.6553", "O 3.7361 -0.9685 -1.4232", "O 1.3424 4.1100 -1.4232", "O 3.7361 0.9685 -3.6553", "O 3.7361 6.0471 3.6553", "O 1.3424 -0.9685 -8.7339", "O 3.7361 4.1100 1.4232", "O 1.3424 0.9685 -6.5017", "O 1.4232 6.4210 0.9685", "O 3.6553 -1.3424 -6.0471", "O 3.6553 6.4210 -0.9685", "O 1.4232 -1.3424 -4.1100", "O 3.6553 3.7361 -4.1100", "O 1.4232 1.3424 -0.9685", "O 1.4232 3.7361 -6.0471", "O 3.6553 1.3424 0.9685"], "static_permittivity_in_r2SCAN_xx_yy_zz": [10.5, 10.5, 10.5], "supercells": {"small": {"atoms": 80, "nearest_image_Å": 10.2}, "main": {"atoms": 160, "nearest_image_Å": 14.4, "matrix": [[-1, 1, 0], [-1, -1, -2], [-1, -2, -1]], "k_point": [-0.02, 0.52, -0.25]}, "large": {"atoms": 320, "nearest_image_Å": 17.6}}}, "notes_on_the_results": {"notes_with_values_in_HSE06_unless_they_name_another_method": ["In HSE06 the host traps a hole by itself, 0.11 eV from the band's edge, so a further one that a defect holds no more than 0.05 eV deeper isn't counted."]}, "run_times": ["search of many r²SCAN relaxations, four at a time, in the small cell, 7 runs (80 atoms): 310 to 1,190 s each on 16 vCPUs (AMD EPYC).", "r²SCAN relaxation, in the main cell, 8 runs: 64 to 156 s each on 8 vCPUs (AMD EPYC, Intel Xeon).", "HSE06 band edges, in the primitive cell (40 atoms): 15 s on 32 vCPUs (AMD EPYC).", "r²SCAN band edges, in the primitive cell, 2 runs (40 atoms): 7 to 12 s each on 32 vCPUs (AMD EPYC).", "HSE06 relaxation, in the main cell, 4 runs: 6 to 7 s each on one H100.", "r²SCAN relaxation, in the large cell: 54 s on 32 vCPUs (AMD EPYC).", "r²SCAN relaxation, in the large cell: 7 s on one H100.", "PBE0 relaxation, in the main cell, 2 runs: 7 s each on one H100.", "PBE0 band edges, in the primitive cell (40 atoms): 12 s on 32 vCPUs (AMD EPYC)."]}